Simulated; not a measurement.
{"formula": "CsCeZnTe3", "space_group": "Cmcm", "property": "band gap", "method": {"name": "HSE06, without phonons or spin–orbit coupling", "program": "dft", "known_error": "We have no test on such magnets, and in our tests on 44 magnetic insulators of 3d metals HSE06 missed the measured gap by 0.7 eV on average."}, "notes": ["Whether the gap is direct is judged in the zone of the magnetic cell, which is twice as large as the crystal's primitive cell and folds its bands.", "Spin–orbit coupling, which is left out, splits a partly filled f shell, and may change this gap markedly.", "The remaining notes are on the crystal's structure and ground state.", "r²SCAN leaves the 4f electron of trivalent Ce at the Fermi level, which can make an insulator a metal. A partly filled 4f shell has several states in r²SCAN, and a calculation can end in one that is up to 0.1 eV per atom above the lowest.", "r²SCAN+rVV10 can choose the wrong magnetic order, or give one to a crystal that really has none."], "caution": "The crystal's structure or ground state is in some doubt; see the notes after the results.", "values": {"band_gap_eV": 2.3, "gap_type": "indirect, but nearly direct", "least_direct_gap_eV": 2.32, "band_gap_with_spin_orbit_eV": null}, "structure": {"cell": {"a": 4.512, "b": 16.627, "c": 12.023}, "sites": [["Cs", "4c", 0, 0.258, 0.25], ["Ce", "4a", 0, 0, 0], ["Zn", "4c", 0, 0.5411, 0.25], ["Te", "4c", 0, 0.9427, 0.25], ["Te", "8f", 0, 0.3732, 0.5651]], "relaxed_in": "r²SCAN+rVV10", "starting_structure": "a calculated one, made by putting other elements into a structure from the Materials Project or the Crystallography Open Database and relaxing it with the learned potential PET-OMat"}, "ground_state": {"method": "r²SCAN+rVV10", "program": "dft", "energy_above_hull_meV_per_atom": 0, "band_gap_eV": 1.05, "band_gap_with_spin_orbit_eV": 1.0, "magnetic_order": "antiferromagnetic", "kind_of_order_is_decided_in_this_method": false}, "notes_on_the_results": {"notes": ["HSE06 with spin–orbit coupling isn't set up here for magnets. The change that the coupling makes in r²SCAN+rVV10 would leave a gap of 2.25 eV, but what it does to this partly filled shell there needn't hold in HSE06.", "The remaining notes are on the crystal's structure and ground state.", "The magnetic order is undecided, since the states that were compared may fill their orbitals differently."]}, "run_times": {"this_property": ["HSE06 single point with band energies (24 atoms, 8 k-points, bands at 6 k-points, spin-polarised): 27 min on 32 vCPUs (Intel Xeon)."]}}